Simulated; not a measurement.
{"formula": "NaPbB5O9", "space_group": "P2_1/c", "property": "point defect", "of": {"defect": "Pb vacancy"}, "method": {"name": "r²SCAN supercell at one k-point, searched from several starting structures in PBEsol, corrected for its size, and set against HSE06's band edges", "program": "VASP 6.6.1, with our DFT code for the band edges and the permittivity, and pydefect 0.10.1 for the correction", "known_error": "This sort of defect wasn't checked systematically, but donors' levels deeper than 0.1 eV were 0.4 eV from measured ones on average, and anion vacancies' 0.6 eV, and localised holes were up to 0.8 eV too deep; formation energies were 0.5 eV off for Schottky and Frenkel pairs, nearly all in halides, and a like calculation of neutral oxygen vacancies was 0.8 eV off."}, "notes": ["Charges from +2 to −2 were calculated, in a supercell of 128 atoms whose images lie 9.4 Å apart. There, at one mean-value k-point, away from Γ, VASP relaxed 39 defect structures with PBEsol, and then, with r²SCAN, the best at each charge that the defect held. A relaxation stops, often at its first step in the second functional, once it is predicted to gain under 4 meV more in the first or 8 meV in the second, and that gain is counted. One that runs out of steps may have up to 50 meV left. The size correction (after Kumagai and Oba) uses a static permittivity of 6.2 to 10.6 by axis.", "Only the nearest neighbours are listed, so longer bonds may be left out. In such a compound of Pb, HSE06's gap may be too wide as well as too narrow, and the levels' depths err with it. The edges' error also passes into the formation energies of charged states, and of those with a shallow or localised carrier.", "The remaining notes are on the crystal's structure and ground state.", "The gap in r²SCAN is typically 20 to 30% too narrow, by our tests.", "With spin–orbit coupling a gap in r²SCAN is usually too narrow, so it needn't be nearer the real one than the gap without."], "caution": "Some of these results are doubtful; see the notes after them.", "values": {"host_band_gap_eV": 5.95, "stable_charges": null, "transition_levels": [{"charges": "0/-1", "above_valence_band_eV": null, "below_conduction_band_eV": null}, {"charges": "-1/-2", "above_valence_band_eV": 2.86, "below_conduction_band_eV": 3.09, "kind": "hole localised at the defect"}], "formation_energy_with_fermi_level_at_valence_band_top_eV": {"+1": 2.83, "0": null, "-1": 4.34, "-2": 7.2}, "formation_energy_with_fermi_level_in_mid_gap_eV": 1.25, "growth_for_these_energies": {"favours_the_defect": "most", "chemical_potentials_from_elements_at_0_K_eV": {"Pb": -2.02}, "in_equilibrium_with": ["O₂ gas at 1000 K and 1 bar", "solid PbB₄O₇ from the Materials Project", "solid Na₂B₈O₁₃ from the Materials Project"]}, "opposite_growth": {"chemical_potentials_from_elements_at_0_K_eV": {"Pb": 0.0}, "in_equilibrium_with": ["elemental Pb"], "adds_to_formation_energy_eV": 2.02}, "unpaired_electrons": {"-1": 1, "-2": 0}, "capture_of_a_carrier": {"charge_before": -1, "captures": "electron", "zero_phonon_line_eV": 3.09, "relaxation_energy_eV": 1.55, "mean_phonon_energy_meV": 107, "huang_rhys_factor": null, "classical_barrier_to_nonradiative_capture_eV": 0.38, "emission_peak_if_radiative_eV": 1.54, "emission_width_at_300_K_eV": 0.97}}, "structure": {"cell": {"a": 6.525, "b": 13.067, "c": 8.594, "beta": 104.74}, "sites": [["Na", "4e", 0.0351, 0.0886, 0.3704], ["Pb", "4e", 0.4107, 0.7112, 0.4442], ["B", "4e", 0.0449, 0.1516, 0.8535], ["B", "4e", 0.0806, 0.2455, 0.1178], ["B", "4e", 0.2934, 0.5516, 0.7538], ["B", "4e", 0.3349, 0.1129, 0.7257], ["B", "4e", 0.4105, 0.562, 0.1314], ["O", "4e", 0.0044, 0.6733, 0.4933], ["O", "4e", 0.0107, 0.7436, 0.7556], ["O", "4e", 0.0828, 0.5636, 0.7211], ["O", "4e", 0.2463, 0.1934, 0.6024], ["O", "4e", 0.267, 0.1287, 0.8706], ["O", "4e", 0.2722, 0.0139, 0.6492], ["O", "4e", 0.3334, 0.6526, 0.0731], ["O", "4e", 0.3715, 0.0426, 0.3181], ["O", "4e", 0.4309, 0.6264, 0.7312]], "relaxed_in": "r²SCAN", "starting_structure": "a measured one from the Crystallography Open Database"}, "ground_state": {"method": "r²SCAN", "program": "our DFT code", "energy_above_hull_meV_per_atom": 0, "magnetic_order": "none"}, "notes_on_the_results": {"notes": ["Aligned by the mean electrostatic potential, HSE06's valence-band top lies 0.61 eV below r²SCAN's, and its conduction-band bottom 0.26 eV above r²SCAN's, whose gap is 5.08 eV with the supercell's settings. These values leave out spin–orbit coupling, which narrows the ground state's gap by 0.43 eV. Unless it is said below, a deep level stays put while those edges move, so its depth changes by that edge's shift.", "The level (0/−1) isn't given: a further hole may well be held like the one before it, but this method can't show how deeply. At the level (−1/−2) the hole is localised on a single O (one with 1 B, 1 Na and 1 Pb neighbours). Its energy is taken from the orbital that it empties, in the distorted cell with that orbital filled, since r²SCAN would spread it out, and moves with the valence-band top from r²SCAN to HSE06.", "At a charge of −2, its 4 nearest O (at first 2.22 to 2.68 Å away) move by up to 0.4 Å outwards. At a charge of +1, with one unpaired electron and 76% of the atoms' spin on one O, one O atom nearby moves 2.5 Å, into the empty site, and then has 1 O at 1.35 Å. At a charge of −1 the defect has the localised hole. 89% of its orbital is on one O. The O's bond to B, of 1.30 Å, lengthens by 0.05 Å, its bond to Na, of 2.36 Å, lengthens by 0.55 Å, and its bond to Pb, of 2.49 Å, lengthens by 0.90 Å. The O moves 0.77 Å relative to those neighbours.", "At a charge of −1 the defect can capture an electron from the conduction-band bottom, which frees 3.09 eV. The atoms then move, by 6.2 amu^½ Å in mass-weighted distance, and give 1.55 eV to phonons, so the emission peaks at 1.54 eV. Of that relaxation, 0.45 eV is the correction for the cell's size, mostly for the ions' polarisation beyond it. The motion and its forces are only those within the cell. By the forces that set off that motion, the phonons' mean energy is 107 meV, and so the Huang–Rhys factor is 15. That makes the band 0.96 eV wide at half its height in the cold, and 0.97 eV at 300 K. The two states' parabolas cross 0.38 eV up, which is the classical barrier to capture without light. Any error in HSE06's gap passes into these energies. Stiff modes rule the phonons' mean energy, and far softer ones the atoms' motion, so that Huang–Rhys factor can't be trusted. The electron is taken from its band's edge, though by this method it first traps itself in this crystal, by 0.92 eV, which would lower the zero-phonon line by as much. In our tests in GaN, this method's emission peaks were 0.15 to 0.9 eV too low.", "At a charge of +2 and 0 at least one starting structure didn't settle, or rearranged the whole cell, and is left out. At a charge of 0 or above, the vacancy's holes can bond the anions around it in many ways. So further starting structures brought those anions together, or moved one towards the empty site. The most promising new structures, if any, were also relaxed in r²SCAN, and count where it finds them clearly lower. A still lower one isn't ruled out.", "These further numbers aren't settled. A state at a charge of 0 isn't counted, since this method can't put a further, loosely held hole on the same footing as the trapped first one. If it is counted, then by r²SCAN's own states, at +2, +1, 0, −1 and −2, without the trapped one, (+1/0) lies 0.74 eV above the valence-band top, and (0/−1) lies 1.73 eV above the valence-band top.", "With the Fermi level at the conduction-band bottom, Na on Pb's site and a distant vacancy of Na together cost 0.9 eV less, so there this vacancy may turn into such a pair. By this method a hole also traps itself in the perfect crystal, by 1.08 eV, so no more than the rest of its depth binds it to the defect. Whether a charge more positive than 0 is stable isn't known, since that turns on an energy that this method can't give.", "These numbers aren't settled, and are only for information. The charges that came out stable are +1, −1 and −2. With the Fermi level at the valence-band top, the formation energy came out at 4.09 eV or less at a charge of 0. A bound isn't a run's energy, but that of the next charge with a weakly bound carrier added. Counted from the valence-band top, the runs put the level (+1/−1) at 0.75 eV.", "O₂ is taken as no richer than at 1000 K and 1 bar, and all else is at 0 K. With the Fermi level less than 2.35 eV below the conduction-band bottom its energy is below zero, so it would form until it had pushed the Fermi level back.", "The remaining notes are on the crystal's structure and ground state.", "The ground state's band edges weren't searched for again with spin–orbit coupling, so its gap with that may be too wide."]}, "run_times": {"this_property": ["Our DFT code, r²SCAN single point (64 atoms, 20 k-points): 11 s on 16 vCPUs (AMD EPYC).", "Our DFT code, HSE06 single point with band energies (64 atoms, 8 k-points, bands at 1 k-point): 4.0 min on 32 vCPUs (AMD EPYC).", "Our DFT code, r²SCAN single point with band energies (64 atoms, 45 k-points, bands at 4 k-points): 17 s on 16 vCPUs (AMD EPYC).", "Our DFT code, r²SCAN DFPT Γ-point phonons, permittivity and Born charges with their ground state (64 atoms, 20 k-points, further k-points of its own for the field's response): 5.8 min on 16 vCPUs (AMD EPYC).", "pydefect, finite-size charge corrections, 46 runs: 2 to 7 s each on 4 vCPUs, summing to 2.5 min.", "Its runs, timed or not, include those on the perfect crystal, and any on an element, but not those behind its hull of competing phases."]}}